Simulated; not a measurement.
{"reaction": "Zr(NMe2)3(O2CH) → ZrH(NMe2)3 + CO2", "what": "β-Hydride elimination from O2CH in tris(dimethylamido)(formato)zirconium, in the gas", "ligands": {"NMe2": "dimethylamido", "O2CH": "formato"}, "about": "Each species is calculated as one uncharged molecule in vacuum, in its lowest form found, whatever its form in a real solid, liquid or vapour. Molecules are chosen to fill series, and some have never been made.", "series": ["β-Hydride elimination from O2CH in M(NMe2)3(O2CH), in the gas", "β-Hydride elimination from X in Zr(NMe2)3X, in the gas"], "method": {"program": "The DFT code, in Gaussian basis sets, with all electrons and scalar relativity (X2C).", "structures": "Shapes, conformers and spins were searched with the learned potential OrbMol-v2. The lowest few of each spin were then relaxed in PBE0-D3(BJ), which also gave the harmonic vibrations. That used x2c-TZVPPall on C and H, and the energies' basis on other atoms.", "energies": "Single points on those structures, each with a search for lower electronic states, in x2c-TZVPPall (quadruple zeta from K on) with added diffuse functions, and with no counterpoise correction. Open shells are unrestricted, and so is a singlet where that lowers it. Each species has the spin that is lowest in ωB97M-V, which is the main method. ωB97M(2) is a double hybrid.", "CCSD(T)": "On restricted Hartree–Fock orbitals, in x2c-TZVPPall, plus MP2's change on going to x2c-QZVPPall with added diffuse functions. Hf to Hg instead have cc-pwCVTZ-PP and cc-pwCVQZ-PP, with core potentials. The valence is correlated, with any shells just under it, and the rest is frozen. It isn't extrapolated to a complete basis.", "thermal_terms": "An ideal gas at 1 bar, of rigid rotors with PBE0-D3(BJ)'s unscaled harmonic vibrations. The entropy of modes under about 100 cm⁻¹ is damped by Grimme's formula. Only one conformer counts, so entropies and free energies of floppy molecules are rough. All the methods share these terms, and the spin–orbit shift.", "charges_and_bond_orders": "Intrinsic charges and spin populations come from the DFT code's own form of intrinsic atomic orbitals, and bond orders are Wiberg–Mayer indices in similar orbitals.", "spin_orbit_coupling": "Its shift is that of self-consistent two-component PBE0, in a triple-zeta basis with spin–orbit core potentials on heavy atoms. A light degenerate radical has its first-order lowering instead, and a free F, Cl or Br atom has its hydride's shift plus that lowering (an atom's from the DFT code's built-in PBE atom)."}, "check_against_measurements": "This kind of step is unchecked, as the check had no such case. On 16 measured enthalpies of reductive elimination (of H2, CH4, SiH4 or a halogen, mostly from groups 13 and 14), ωB97M-V is off by a mean of 11 kJ/mol (3.7%), and passes the marks that were set beforehand.", "check_of_the_search": "Of 139 random reactions that were searched again, with 2.5 times the effort and other random starts, 0 of 263 species and 2 of 32 saddles came out over 4 kJ/mol lower. The largest fall in a barrier was 41 kJ/mol (13%). The reaction enthalpies moved by a mean of 0.1 kJ/mol (0.04%). That leaves out 1 whose repeat hadn't ended.", "products_less_reactants": {"enthalpy_at_298_K_kJ_per_mol": {"ωB97M-V": 183.7, "PBE0-D3(BJ)": 180.6, "r²SCAN-D4": 179.5, "ωB97M(2)": 182.1, "CCSD(T)": 185.7}, "agreement": "The 5 values agree on its sign. They span 6 kJ/mol, or 3% of ωB97M-V's.", "its_parts_kJ_per_mol": {"ωB97M-V electronic energy": 199.6, "spin–orbit shift": -0.1, "PBE0-D3(BJ) zero-point energy": -16.3, "heating to 298 K": 0.5}, "PBE0-D3(BJ)_entropy_at_298_K_J_per_mol_K": 140, "ωB97M-V_Gibbs_energy_at_1_bar_kJ_per_mol": {"298 K": 142, "500 K": 111, "700 K": 81}, "D3(BJ)_dispersion's_part_of_PBE0's_value_kJ_per_mol": 11.7}, "barrier": {"path": "One step, in the reactant's spin, in which a hydrogen moves from the ligand's β carbon to the centre, through a four-membered ring. No other mechanism was searched, and one may be faster.", "search": "It's the lowest found in 40 tries with the learned potential OrbMol-v2, refined in PBE0-D3(BJ). Only the potential's own saddle, which lies close by, was followed downhill to both sides.", "check_against_measurements": "This reaction counts as unchecked, as the check had too few cases like it. A check on 9 measured activation energies (of β-hydride elimination from alkyls of B, Al and Ga, and of the decay of SiH4, Si2H6 and GeH4) missed its marks, as only 5 gave a saddle in PBE0. With ωB97M-V added for such saddles, 9 of the same cases give one, and ωB97M-V is off by a mean of 10 kJ/mol (6.3%), and most on Si2H6, whose saddle lies under its products. Its changes between like molecules are 83% off, and too few are clear for a verdict.", "notes": ["In enthalpy the saddle lies below the separate products, so parting those takes more than this barrier."], "from_the_separate_reactants_to_the_saddle_without_tunnelling": {"enthalpy_at_298_K_kJ_per_mol": {"ωB97M-V": 181.6, "PBE0-D3(BJ)": 175.9, "r²SCAN-D4": 172.9, "ωB97M(2)": 181.1, "CCSD(T)": 185.2}, "agreement": "The 5 values agree on its sign. They span 12 kJ/mol, or 7% of ωB97M-V's.", "its_parts_kJ_per_mol": {"ωB97M-V electronic energy": 196.4, "spin–orbit shift": 0.0, "PBE0-D3(BJ) zero-point energy": -14.5, "heating to 298 K": -0.4}, "PBE0-D3(BJ)_entropy_at_298_K_J_per_mol_K": -1, "ωB97M-V_Gibbs_energy_at_1_bar_kJ_per_mol": {"298 K": 182, "500 K": 182, "700 K": 182}, "D3(BJ)_dispersion's_part_of_PBE0's_value_kJ_per_mol": 0.0}, "saddle_in_PBE0-D3(BJ)": {"imaginary_wavenumber_cm⁻¹": 184, "breaking": [{"bond": "C–H", "length_Å": 2.01, "order": 0.12}, {"bond": "Zr–O", "length_Å": 2.597, "order": 0.14}], "forming": [{"bond": "Zr–H", "length_Å": 1.94, "order": 0.62}], "moving_hydrogen's_intrinsic_charge_e": -0.37, "centre's_intrinsic_charge_e": 1.28, "atoms_Å": "Zr 0.000 0.000 0.000; C 3.084 0.916 -0.084; N 1.818 0.699 0.555; C 1.849 0.857 1.986; H 2.998 0.769 -1.162; H 3.453 1.938 0.084; H 3.856 0.227 0.290; H 2.554 0.168 2.471; H 0.857 0.650 2.423; H 2.114 1.880 2.287; C -2.621 1.413 -0.100; N -1.211 1.619 0.127; C -0.913 2.977 0.500; H -2.835 0.362 -0.322; H -2.992 2.014 -0.942; H -3.216 1.676 0.785; H -1.446 3.273 1.415; H 0.157 3.099 0.672; H -1.209 3.684 -0.289; C -1.141 -0.423 -2.919; N -0.152 -0.699 -1.909; C 0.931 -1.504 -2.424; H -1.596 -1.348 -3.302; H -0.703 0.103 -3.780; H -1.940 0.204 -2.523; H 1.697 -1.676 -1.663; H 0.583 -2.491 -2.761; H 1.422 -1.020 -3.280; O 0.948 -2.315 0.694; C 0.063 -2.737 1.350; O -0.628 -3.389 2.006; H -1.040 -1.060 1.248"}}, "rates": {"method": "Transition-state theory for this one path, with no tunnelling or recrossing. It's capped where the step or its reverse would outrun the collisions of hard spheres 5 Å across. It's the forward rate alone, in the high-pressure limit, so a small molecule at a reactor's pressure can be far slower, and a surface far faster. The rates aren't checked against measurements, and an error of 10 kJ/mol changes one 8-fold at 300 °C. The methods share their entropies, whose error can be tenfold too, and isn't in the spread.", "200 °C": {"log10_of_the_rate_per_s": {"ωB97M-V": -7.1, "PBE0-D3(BJ)": -6.5, "r²SCAN-D4": -6.1, "ωB97M(2)": -7.0, "CCSD(T)": -7.5}, "spread_across_methods_in_powers_of_ten": 1.4, "in_ωB97M-V": {"set_by": "the saddle", "ΔH_kJ_per_mol": 182, "log10_of_the_prefactor_of_exp(−ΔH/RT)_per_s": 13.0}}, "300 °C": {"log10_of_the_rate_per_s": {"ωB97M-V": -3.5, "PBE0-D3(BJ)": -3.0, "r²SCAN-D4": -2.7, "ωB97M(2)": -3.5, "CCSD(T)": -3.8}, "spread_across_methods_in_powers_of_ten": 1.1, "in_ωB97M-V": {"set_by": "the saddle", "ΔH_kJ_per_mol": 181, "log10_of_the_prefactor_of_exp(−ΔH/RT)_per_s": 13.0}}, "400 °C": {"log10_of_the_rate_per_s": {"ωB97M-V": -1.0, "PBE0-D3(BJ)": -0.5, "r²SCAN-D4": -0.3, "ωB97M(2)": -0.9, "CCSD(T)": -1.3}, "spread_across_methods_in_powers_of_ten": 1.0, "in_ωB97M-V": {"set_by": "the saddle", "ΔH_kJ_per_mol": 181, "log10_of_the_prefactor_of_exp(−ΔH/RT)_per_s": 13.1}}}, "species": [{"species": "Zr(NMe2)3(O2CH)", "name": "tris(dimethylamido)(formato)zirconium", "formula": "C7H19N3O2Zr", "spin": "singlet", "starts_relaxed": {"by the learned potential": 32, "by DFT, until clearly higher": 2}, "in_PBE0-D3(BJ)": {"bonds_to_the_centre": [{"ligand": "NMe2", "count": 2, "distances_Å": {"Zr–N": 2.027}, "bond_order": 1.03, "relaxed_force_constant_N_per_m": 282, "ligand's_intrinsic_charge_e": -0.28}, {"ligand": "NMe2", "count": 1, "distances_Å": {"Zr–N": 2.039}, "bond_order": 1.0, "relaxed_force_constant_N_per_m": 283, "ligand's_intrinsic_charge_e": -0.3}, {"ligand": "O2CH", "count": 1, "binds": "by 2 of its 2 possible donor atoms", "distances_Å": {"Zr–O": [2.275, 2.334]}, "sum_of_those_bonds'_orders": 0.64, "ligand's_intrinsic_charge_e": -0.58}], "angles_degrees": {"N–Zr–N": [102, 103, 110], "N–Zr–O": [90, 96, 98, 118, 127, 146], "O–Zr–O": [57]}, "centre's_charge_e": {"intrinsic": 1.44, "Bader": 2.44}, "dipole_moment_D": 0.72, "highest_filled_level_eV": -6.07, "orbital_gap_eV": 5.65, "zero_point_energy_kJ_per_mol": 702.9, "entropy_at_298_K_J_per_mol_K": 599, "strongest_harmonic_infrared_bands_[cm⁻¹,km/mol]": [[983, 362], [1426, 147], [1629, 276], [2973, 534], [3007, 167]], "atoms_Å": "Zr 0.000 0.000 0.000; C 3.034 0.799 -0.332; N 1.852 0.668 0.480; C 2.069 1.106 1.840; H 2.834 0.472 -1.353; H 3.377 1.843 -0.373; H 3.867 0.201 0.064; H 2.859 0.524 2.335; H 1.161 0.993 2.441; H 2.366 2.164 1.879; C -2.675 1.082 -0.113; N -1.323 1.523 0.126; C -1.228 2.911 0.482; H -2.700 0.014 -0.377; H -3.142 1.618 -0.951; H -3.316 1.209 0.769; H -1.805 3.138 1.390; H -0.188 3.186 0.665; H -1.611 3.560 -0.318; C -0.477 0.442 -3.083; N 0.137 -0.301 -2.012; C 0.855 -1.452 -2.504; H -1.182 -0.177 -3.657; H 0.275 0.815 -3.794; H -1.019 1.303 -2.690; H 1.301 -2.021 -1.683; H 0.198 -2.141 -3.054; H 1.667 -1.158 -3.184; O -0.433 -2.215 0.290; C -0.622 -2.068 1.528; O -0.537 -0.941 2.067; H -0.869 -2.949 2.139"}}, {"species": "ZrH(NMe2)3", "name": "tris(dimethylamido)hydridozirconium", "formula": "C6H19N3Zr", "spin": "singlet", "starts_relaxed": {"by the learned potential": 32, "by DFT, until clearly higher": 1}, "in_PBE0-D3(BJ)": {"bonds_to_the_centre": [{"ligand": "H", "count": 1, "distances_Å": {"Zr–H": 1.895}, "bond_order": 0.79, "relaxed_force_constant_N_per_m": 138, "ligand's_intrinsic_charge_e": -0.39}, {"ligand": "NMe2", "count": 3, "distances_Å": {"Zr–N": 2.027}, "bond_order": 1.02, "relaxed_force_constant_N_per_m": 295, "ligand's_intrinsic_charge_e": -0.29}], "angles_degrees": {"H–Zr–N": [106], "N–Zr–N": [112]}, "centre's_charge_e": {"intrinsic": 1.26, "Bader": 2.29}, "dipole_moment_D": 2.25, "highest_filled_level_eV": -6.14, "orbital_gap_eV": 5.85, "zero_point_energy_kJ_per_mol": 655.4, "entropy_at_298_K_J_per_mol_K": 526, "strongest_harmonic_infrared_bands_[cm⁻¹,km/mol]": [[569, 270], [977, 373], [1570, 390], [2975, 400], [3013, 220]], "atoms_Å": "Zr 0.000 0.000 0.000; H -0.863 1.528 0.715; C 2.307 0.730 -2.099; N 0.935 0.617 -1.690; C 0.005 1.064 -2.700; H 2.513 0.130 -2.997; H 2.577 1.770 -2.335; H 2.974 0.381 -1.309; H 0.076 0.467 -3.621; H -1.031 0.986 -2.342; H 0.164 2.116 -2.969; C 1.421 -1.821 2.222; N 1.306 -0.637 1.416; C 2.342 0.332 1.683; H 1.364 -1.590 3.295; H 2.378 -2.335 2.051; H 0.622 -2.526 1.987; H 2.207 1.232 1.068; H 3.345 -0.063 1.465; H 2.333 0.666 2.729; C -1.991 -1.968 -1.564; N -1.457 -1.359 -0.378; C -2.120 -1.797 0.829; H -3.058 -1.741 -1.695; H -1.894 -3.063 -1.536; H -1.461 -1.614 -2.451; H -1.702 -1.291 1.711; H -3.193 -1.565 0.816; H -2.011 -2.878 0.992"}}, {"species": "CO2", "name": "carbon dioxide", "formula": "CO2", "smiles": "O=C=O", "spin": "singlet"}], "run_times": ["search over shapes, conformers and spins, with the learned potential OrbMol-v2, 3 runs (3 to 32 atoms): 7 to 298 s each on 4 vCPUs (AMD EPYC).", "PBE0-D3(BJ) relaxations and vibrations, in the DFT code, 2 runs (29 to 32 atoms): 137 to 807 s each on 16 vCPUs (AMD EPYC).", "single points in four functionals, with PBE0's charges and bond orders, in the DFT code, 3 runs (29 to 32 atoms): 167 to 236 s each on 16 vCPUs (AMD EPYC).", "PBE0-D3(BJ) relaxations and vibrations, in the DFT code (3 atoms): 24 s on 4 vCPUs (AMD EPYC).", "single points in four functionals, with PBE0's charges and bond orders, in the DFT code (3 atoms): 18 s on 4 vCPUs (AMD EPYC).", "PBE0 single points without and with spin–orbit coupling, in the DFT code, 2 runs (32 atoms): 32 to 34 s each on 16 vCPUs (AMD EPYC).", "CCSD(T) in a triple-zeta basis, and MP2 in a quadruple-zeta one, in the DFT code, 2 runs (29 to 32 atoms): 46 to 56 s each on one H200.", "PBE0 single points without and with spin–orbit coupling, in the DFT code (29 atoms): 17 s on 8 vCPUs (AMD EPYC).", "PBE0 single points without and with spin–orbit coupling, in the DFT code (3 atoms): 4 s on 4 vCPUs (AMD EPYC).", "CCSD(T) in a triple-zeta basis, and MP2 in a quadruple-zeta one, in the DFT code (3 atoms): 6 s on 4 vCPUs (AMD EPYC).", "search for the saddle point, with the learned potential OrbMol-v2 (32 atoms): 1,595 s on 4 vCPUs (AMD EPYC).", "PBE0-D3(BJ) saddle search and vibrations, in the DFT code (32 atoms): 294 s on 16 vCPUs (AMD EPYC).", "CCSD(T) in a triple-zeta basis, and MP2 in a quadruple-zeta one, in the DFT code (32 atoms): 64 s on one H100."]}